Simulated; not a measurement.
{"formula": "BaLaSi2", "space_group": "Amm2", "property": "plasma frequency and Fermi velocity", "method": {"name": "r²SCAN", "program": "The DFT code and BoltzTraP2 26.3.1", "known_error": "In our tests on 28 metals, its plasma frequencies missed the measured ones by 13% in the median and were mostly too high, most of all in the magnets Fe and FeSn, at 1.7 and 2.6 times the measured."}, "notes": ["BoltzTraP2 interpolated the bands from 675 irreducible k-points. The sums over the Fermi surface are at 300 K, without spin–orbit coupling, averaged over magnetic domains. The plasma frequency is Drude's, unscreened. All electrons are taken to have one mean free path λ, which isn't calculated. Correlations that make electrons heavier are left out.", "These are the figures of the magnetic order that is given, and can change much with that order."], "caution": "The crystal's structure or ground state is in some doubt; see the notes after the results.", "structure": {"cell": {"a": 4.034, "b": 4.709, "c": 12.103}, "sites": [["Ba", "2a", 0, 0, 0], ["La", "2b", 0.5, 0, 0.2809], ["Si", "2a", 0, 0, 0.7157], ["Si", "2b", 0.5, 0, 0.5971]], "relaxed_in": "r²SCAN", "starting_structure": "a calculated one from the Alexandria database"}, "values": {"plasma_frequency_eV": 2.07, "rms_fermi_velocity_1e5_m_per_s": 3.19, "resistivity_times_mean_free_path_1e-16_ohm_m2": 40.9, "lowest_plasma_frequency_eV": 1.32, "highest_plasma_frequency_eV": 2.86, "resistivity_times_mean_free_path_along_best_axis_1e-16_ohm_m2": 23.0, "resistivity_times_mean_free_path_along_worst_axis_1e-16_ohm_m2": 85.0}, "ground_state": {"method": "r²SCAN", "program": "dft", "energy_above_hull_meV_per_atom": 97, "magnetic_order": "antiferromagnetic"}, "notes_on_the_results": {"notes": ["The plasma frequency is 2.86 eV along a, 1.72 along c and 1.32 along b, with a root mean square of 2.07. On their own k-mesh, these sums have 0.46 states per eV and atom at the Fermi level.", "The resistivity times λ is 23.0 × 10⁻¹⁶ Ω m² along a, 55.4 along c and 85.0 along b, with a harmonic mean of 40.9.", "The remaining notes are on the crystal's structure and ground state.", "The crystal lies 97 meV per atom above another structure of this formula, one from the Materials Project in space group Cmcm.", "Only some starts reach its moments, and DFT often gives such a metal moments that the real one lacks, so this one's may not be real."]}, "run_times": {"this_property": ["r²SCAN single point with band energies, 5 runs (8 atoms, 960 k-points, spin-polarised): from 48 s to 3.2 min (both of those: bands at 320 k-points) on 16 vCPUs, summing to 11 min.", "BoltzTraP2, band interpolation and Boltzmann transport, 3 runs (8 atoms, 10 bands): from 2 s (98 irreducible k-points) to 4 s (675 irreducible k-points) on 4 vCPUs (AMD EPYC), summing to 9 s.", "Together these used 2.9 vCPU-hours."]}}